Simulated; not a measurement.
{"series": "SiBrN(CH3)2* → N(CH3)2* + SiBr*, on the clean faces of conductors", "what_changes": "the face", "about": "These values are gathered from the members' own records, and the series may have further members that aren't given here. A pair of members is compared in the methods that have both. The methods disagree on it if two put it in opposite orders, each by more than any stated margin, and it's otherwise too close to tell if one is within that margin. Signs are counted likewise. A percentage is null where the mean size is within the margin. Agreement between methods doesn't show that they're right.", "quantities": [{"quantity": "the reaction's energy, in eV", "methods_and_checks": ["Plane-wave PAW DFT. rev-vdW-DF2 made the structures and vibrations, from starts that learned potentials proposed, and r²SCAN+rVV10, optB88-vdW and RPBE are single points on those structures. optB88-vdW is close kin to rev-vdW-DF2, so their agreement shows little, and RPBE has no dispersion, so it binds large fragments too weakly. A star marks what is adsorbed. Each fragment is alone in its cell on a clean face, where a film that grows is crowded and rough. Energies are electronic, with no zero-point energy unless they say so. Against 9 binding energies of H, O and small molecules on Ru, Rh and Ir, derived from measurements, the mean absolute error was 0.33 eV (29% of the mean size) in rev-vdW-DF2, 0.49 (43%) in r²SCAN+rVV10, 0.33 (29%) in optB88-vdW and 0.29 (25%) in RPBE. In rev-vdW-DF2, all of them were too strong. RPBE's error is mostly that of NH₃ and two alkanes, which it binds too weakly or not at all. In rev-vdW-DF2, 7 differences between them of over 0.2 eV (0.61 on average) were 25% off, and 100% had the right sign. So rev-vdW-DF2 missed our pass mark (0.2 eV and 25%, with differences under 50% off and 85% right in sign). Trends between faces are barely tested. No measured case had a halogen, a precursor or a large ligand, or was on Mo or a compound."], "members": [{"member": "C49-TiSi₂(021)", "rev-vdW-DF2": -0.42, "r²SCAN+rVV10": -0.45, "optB88-vdW": -0.35, "RPBE": -0.32}, {"member": "C54-TiSi₂(111)", "rev-vdW-DF2": 0.13, "r²SCAN+rVV10": 0.16, "optB88-vdW": 0.23, "RPBE": 0.28}, {"member": "C54-TiSi₂(131)", "note": "SiBrN(CH3)2* has a pose 0.74 eV lower in rev-vdW-DF2 that counts as broken, though its Si–Br distance is only 3.14 Å, so its energy depends on where a bond is taken to end.", "rev-vdW-DF2": 0.24, "r²SCAN+rVV10": 0.37, "optB88-vdW": 0.18, "RPBE": 0.08}, {"member": "HfSi(210)", "rev-vdW-DF2": 0.48, "r²SCAN+rVV10": 0.58, "optB88-vdW": 0.41, "RPBE": 0.22}, {"member": "Mo₃Si(110)", "rev-vdW-DF2": 0.31, "r²SCAN+rVV10": 0.32, "optB88-vdW": 0.36, "RPBE": 0.22}, {"member": "Mo₅Si₃(110)", "rev-vdW-DF2": -0.36, "r²SCAN+rVV10": -0.38, "optB88-vdW": -0.33, "RPBE": -0.21}, {"member": "NbSi₂(10-12)", "rev-vdW-DF2": -0.36, "r²SCAN+rVV10": -0.42, "optB88-vdW": -0.35, "RPBE": -0.41}, {"member": "TaSi₂(10-12)", "rev-vdW-DF2": -0.21, "r²SCAN+rVV10": -0.27, "optB88-vdW": -0.21, "RPBE": -0.26}, {"member": "TiSi(210)", "rev-vdW-DF2": 0.54, "r²SCAN+rVV10": 0.62, "optB88-vdW": 0.54, "RPBE": 0.5}, {"member": "ZrSi₂(021)", "rev-vdW-DF2": -0.78, "r²SCAN+rVV10": -0.78, "optB88-vdW": -0.67, "RPBE": -0.64}, {"member": "hexagonal MoSi₂(10-11)", "rev-vdW-DF2": -0.02, "r²SCAN+rVV10": -0.1, "optB88-vdW": 0.0, "RPBE": -0.24}, {"member": "tetragonal MoSi₂(110)", "rev-vdW-DF2": 0.28, "r²SCAN+rVV10": 0.53, "optB88-vdW": 0.29, "RPBE": 0.36}, {"member": "tetragonal MoSi₂(112)", "note": "SiBr* moves distant atoms of the slab by up to 0.43 Å, so its energy may include a change of the face itself.", "rev-vdW-DF2": 0.05, "r²SCAN+rVV10": 0.05, "optB88-vdW": 0.08, "RPBE": -0.26}, {"member": "tetragonal WSi₂(112)", "rev-vdW-DF2": -0.01, "r²SCAN+rVV10": -0.01, "optB88-vdW": -0.06, "RPBE": -0.34}], "agreement": {"margin": 0.05, "all methods but RPBE": {"on_each_member's_sign": {"agree": 11, "disagree": 0, "too_close_to_tell": 3}, "on_each_pair's_order": {"agree": 80, "disagree": 2, "too_close_to_tell": 9}}, "all methods": {"on_each_member's_sign": {"agree": 11, "disagree": 1, "too_close_to_tell": 2}, "on_each_pair's_order": {"agree": 69, "disagree": 9, "too_close_to_tell": 13}}, "r²SCAN+rVV10 against rev-vdW-DF2": {"on_each_member's_sign": {"agree": 11, "disagree": 0, "too_close_to_tell": 3}, "on_each_pair's_order": {"agree": 83, "disagree": 0, "too_close_to_tell": 8}, "mean_difference": 0.025, "mean_absolute_difference_as_percent_of_the_mean_size": 20.3, "mean_absolute_difference_in_changes_between_members_as_percent_of_their_mean_size": 22.0}, "optB88-vdW against rev-vdW-DF2": {"on_each_member's_sign": {"agree": 11, "disagree": 0, "too_close_to_tell": 3}, "on_each_pair's_order": {"agree": 83, "disagree": 0, "too_close_to_tell": 8}, "mean_difference": 0.0179, "mean_absolute_difference_as_percent_of_the_mean_size": 14.6, "mean_absolute_difference_in_changes_between_members_as_percent_of_their_mean_size": 14.3}, "RPBE against rev-vdW-DF2": {"on_each_member's_sign": {"agree": 11, "disagree": 0, "too_close_to_tell": 3}, "on_each_pair's_order": {"agree": 72, "disagree": 7, "too_close_to_tell": 12}, "mean_difference": -0.0636, "mean_absolute_difference_as_percent_of_the_mean_size": 50.8, "mean_absolute_difference_in_changes_between_members_as_percent_of_their_mean_size": 45.8}}}, {"quantity": "the barrier, as the rise from the reactants to the highest of them, the top and the products, in eV", "methods_and_checks": ["Plane-wave PAW DFT. rev-vdW-DF2 made the structures and vibrations, from starts that learned potentials proposed, and r²SCAN+rVV10, optB88-vdW and RPBE are single points on those structures. optB88-vdW is close kin to rev-vdW-DF2, so their agreement shows little, and RPBE has no dispersion, so it binds large fragments too weakly. A star marks what is adsorbed. Each fragment is alone in its cell on a clean face, where a film that grows is crowded and rough. Energies are electronic, with no zero-point energy unless they say so. Against 15 barriers of small molecules on Ru, Rh, Ir and NiAl, derived from measurements (three are those of functionals that match molecular beams, one of them RPBE), the mean absolute error was 0.41 eV (46% of the mean size) in rev-vdW-DF2, 0.50 (55%) in r²SCAN+rVV10, 0.35 (39%) in optB88-vdW and 0.16 (18%) in RPBE. On average rev-vdW-DF2 put the 7 from the gas 0.56 eV (77%) too low, the 5 splittings on the surface 0.29 eV (31%) too low and the 3 recombinations 0.28 eV (22%) too high. In rev-vdW-DF2, 29 differences between them of over 0.2 eV (0.87 on average) were 58% off, and 86% had the right sign. So rev-vdW-DF2 missed our pass mark (0.2 eV and 25%, with differences under 50% off and 85% right in sign). RPBE met it. Trends between faces are barely tested. No measured case had a halogen, a precursor or a large ligand, or was on Mo or a silicide."]}]}